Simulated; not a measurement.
{"formula": "CdGaSbS", "space_group": "R3m", "property": "point defect", "of": {"defect": "Sb on S's site"}, "method": {"name": "r²SCAN+rVV10 supercell at one k-point, searched from several starting structures in PBEsol, corrected for its size, and set against HSE06's band edges", "program": "VASP 6.6.1, with our DFT code for the band edges and the permittivity, and pydefect 0.10.1 for the correction", "known_error": "This sort of defect wasn't checked systematically, but donors' levels deeper than 0.1 eV were 0.4 eV from measured ones on average, and anion vacancies' 0.6 eV; formation energies were 0.5 eV off for Schottky and Frenkel pairs, nearly all in halides, and a like calculation of neutral oxygen vacancies was 0.8 eV off."}, "notes": ["Charges from +1 to −1 were calculated, in a supercell of 48 atoms whose images lie 11.2 Å apart. There, at one mean-value k-point, away from Γ, VASP relaxed eight defect structures with PBEsol, and then, with r²SCAN+rVV10, the best at each charge that the defect held. A relaxation stops, often at its first step in the second functional, once it is predicted to gain under 4 meV more in the first or 8 meV in the second, and that gain is counted. One that runs out of steps may have up to 50 meV left. The size correction (after Kumagai and Oba) uses a static permittivity of 11.7 to 12.4 by axis.", "Only the nearest neighbours are listed, so longer bonds may be left out.", "The remaining notes are on the crystal's structure and ground state.", "Without spin–orbit coupling, a narrow gap in r²SCAN+rVV10 of a compound of Sb, Te, Hg or Tl can be too wide as well as too narrow.", "With spin–orbit coupling a gap in r²SCAN+rVV10 is usually too narrow, so it needn't be nearer the real one than the gap without."], "structure": {"cell": {"a": 4.239, "c": 20.65}, "sites": [["Cd", "3a", 0, 0, 0], ["Ga", "3a", 0, 0, 0.489], ["Sb", "3a", 0, 0, 0.8655], ["S", "3a", 0, 0, 0.3762]], "relaxed_in": "r²SCAN+rVV10", "starting_structure": "a calculated one, made by putting other elements into a structure from the Materials Project or the Crystallography Open Database and relaxing it with the learned potential PET-OMat"}, "values": {"host_band_gap_eV": 0.91, "stable_charges": [0, -1], "transition_levels": [{"charges": "0/-1", "above_valence_band_eV": 0.03, "below_conduction_band_eV": 0.88, "kind": "shallow acceptor"}], "formation_energy_with_fermi_level_at_valence_band_top_eV": {"0": 0.79, "-1": 0.82}, "formation_energy_with_fermi_level_in_mid_gap_eV": 0.37, "growth_for_these_energies": {"favours_the_defect": "most", "chemical_potentials_from_elements_at_0_K_eV": {"Sb": 0.0, "S": -1.41}, "in_equilibrium_with": ["the phases into which the crystal would decompose, in its place", "solid CdS from the Materials Project", "solid CdSb from the Materials Project"]}, "opposite_growth": {"chemical_potentials_from_elements_at_0_K_eV": {"Sb": 0.0, "S": -1.14}, "in_equilibrium_with": ["the phases into which the crystal would decompose, in its place", "solid GaSb from the Materials Project", "solid GaS from the Materials Project"], "adds_to_formation_energy_eV": 0.27}}, "ground_state": {"method": "r²SCAN+rVV10", "program": "our DFT code", "energy_above_hull_meV_per_atom": 14, "magnetic_order": "none"}, "repeats": [{"of": "the study of a defect", "report": ["With r²SCAN+rVV10, our DFT code recomputed the charge states that are stable or nearly so, on VASP's structures, with its own PAW files and elemental energies. The conditions of growth, the permittivity and HSE06's shift of the band edges weren't recomputed. Our DFT code's orbitals weren't examined, so VASP's runs decide which states count, and which of them move with a band edge. VASP's values are in brackets. Counting from the valence-band top, it has (0/−1) shallow, about 0.029 eV from the valence-band top by a hydrogen-like model (shallow, about 0.029 eV from the valence-band top by a hydrogen-like model). The defect's formation energy in mid-gap is 0.46 eV (0.37 eV). A shallow level comes from our DFT code's own mass, but the search for a deeper state wasn't repeated.", "VASP finds no donor level, and the states that our DFT code repeated give none. A shallow level is a hydrogen-like estimate from our DFT code's own mass, and the search for a deeper state wasn't repeated."], "run_times": {"this_calculation": ["Our DFT code, r²SCAN+rVV10 single point, 2 runs (48 atoms, 1 k-point): 36 s (charged cell) and 41 s on 4 vCPUs (Intel Xeon).", "pydefect, finite-size charge corrections: 2 s on 4 vCPUs (AMD EPYC).", "Our DFT code, r²SCAN+rVV10 single point with band energies, 2 runs (4 atoms, 196 k-points): 9 s (bands at 4 k-points) and 11 s (bands at 26 k-points) on 4 vCPUs (Intel Xeon).", "Together these used 6.6 vCPU-minutes."]}}], "notes_on_the_results": {"notes": ["Aligned by the mean electrostatic potential, HSE06's valence-band top lies 0.17 eV below r²SCAN+rVV10's, and its conduction-band bottom 0.24 eV above r²SCAN+rVV10's, whose gap is 0.50 eV with the supercell's settings. These values leave out spin–orbit coupling, which narrows the ground state's gap by 0.20 eV. Unless it is said below, a deep level stays put while those edges move, so its depth changes by that edge's shift.", "The level (0/−1) is shallow: no deeper state of its hole was found by a search that began in PBEsol, and a hydrogen-like model with a calculated band mass of 0.32 free-electron masses binds it by roughly 0.029 eV.", "At a charge of −1, it has 1 Ga at 2.52 Å and 3 Cd at 2.71 Å, where S had 1 Ga at 2.33 Å and 3 Cd at 2.60 Å.", "These energies put the crystal 14 meV per atom above its competing phases of other formulas, which is within the functional's error, so it is taken as level with them, which narrows the chemical potentials' range or fixes them.", "With the Fermi level less than 0.09 eV below the conduction-band bottom its energy is below zero, so it would form until it had pushed the Fermi level back."]}, "run_times": {"this_property": ["Our DFT code, r²SCAN single point, 2 runs (4 atoms): 6 s (108 k-points) and 8 s (392 k-points) on 4 vCPUs (AMD EPYC).", "Our DFT code, r²SCAN single point with band energies, 4 runs (4 atoms): from 5 s (196 k-points, bands at 4 k-points) to 13 s (242 k-points, bands at 150 k-points) on 4 vCPUs (AMD EPYC), summing to 32 s.", "Our DFT code, HSE06 single point with band energies (4 atoms, 196 k-points, bands at 1 k-point): 36 s on 16 vCPUs (AMD EPYC).", "Our DFT code, r²SCAN DFPT Γ-point phonons, permittivity and Born charges with their ground state (4 atoms, 392 k-points, further k-points of its own for the field's response): 1.7 min on 4 vCPUs (AMD EPYC).", "pydefect, finite-size charge corrections, 7 runs: 1 to 2 s each on 4 vCPUs, summing to 12 s.", "Its runs, timed or not, include those on the perfect crystal, and any on an element, but not those behind its hull of competing phases."]}}